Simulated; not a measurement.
{"formula": "Ba2LaPt4Sn3", "space_group": "P-4m2", "property": "plasma frequency and Fermi velocity", "method": {"name": "r²SCAN", "program": "The DFT code and BoltzTraP2 26.3.1", "known_error": "In our tests on 28 metals, its plasma frequencies missed the measured ones by 13% in the median and were mostly too high, most of all in the magnets Fe and FeSn, at 1.7 and 2.6 times the measured."}, "notes": ["BoltzTraP2 interpolated the bands from 216 irreducible k-points. The sums over the Fermi surface are at 300 K, without spin–orbit coupling. The plasma frequency is Drude's, unscreened. All electrons are taken to have one mean free path λ, which isn't calculated. Correlations that make electrons heavier are left out."], "structure": {"cell": {"a": 4.819, "c": 11.045}, "sites": [["Ba", "2g", 0, 0.5, 0.2711], ["La", "1a", 0, 0, 0], ["Pt", "1c", 0.5, 0.5, 0.5], ["Pt", "1d", 0, 0, 0.5], ["Pt", "2g", 0, 0.5, 0.8574], ["Sn", "1b", 0.5, 0.5, 0], ["Sn", "2g", 0, 0.5, 0.6141]], "relaxed_in": "r²SCAN", "starting_structure": "a calculated one from the Alexandria database"}, "values": {"plasma_frequency_eV": 3.12, "rms_fermi_velocity_1e5_m_per_s": 4.45, "resistivity_times_mean_free_path_1e-16_ohm_m2": 24.5, "lowest_plasma_frequency_eV": 2.06, "highest_plasma_frequency_eV": 3.53, "resistivity_times_mean_free_path_along_best_axis_1e-16_ohm_m2": 19.0, "resistivity_times_mean_free_path_along_worst_axis_1e-16_ohm_m2": 58.4}, "ground_state": {"method": "r²SCAN", "program": "dft", "energy_above_hull_meV_per_atom": 77, "magnetic_order": "none"}, "notes_on_the_results": {"notes": ["The plasma frequency is 3.53 eV in the ab plane and 2.06 along c, with a root mean square of 3.12. On their own k-mesh, these sums have 0.48 states per eV and atom at the Fermi level.", "The resistivity times λ is 19.0 × 10⁻¹⁶ Ω m² in the ab plane and 58.4 along c, with a harmonic mean of 24.5."]}, "run_times": {"this_property": ["r²SCAN single point with band energies (10 atoms, 192 k-points, bands at 40 k-points): 57 s on 4 vCPUs (Intel Xeon).", "r²SCAN single point with band energies, 4 runs (10 atoms, 192 k-points): from 10 s (bands at 92 k-points) to 48 s (bands at 320 k-points) on 16 vCPUs, summing to 1.9 min.", "BoltzTraP2, band interpolation and Boltzmann transport, 3 runs (10 atoms): from 4 s (6 bands, 40 irreducible k-points) to 5 s (7 bands, 216 irreducible k-points) on 4 vCPUs (AMD EPYC), summing to 13 s.", "Together these used 34 vCPU-minutes."]}}